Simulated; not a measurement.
{"formula": "Ba2Pt3O8", "space_group": "C2/m", "property": "surface energy and band edges", "of": {"face": "(1 1 0)", "termination": "O, with O at 0.53 Å and Ba at 0.71 Å beneath it as cut"}, "method": {"name": "r²SCAN on a slab, with HSE06 for the band edges that are marked so", "program": "dft", "known_error": "In our tests on ten faces, ionisation energies were on average 0.4 eV off in HSE06 and 0.8 in r²SCAN, and up to 1.1 and 1.7 too low (MgO), and seven faces' affinities 0.3 and 0.4 eV off on average, and up to 0.9 and 1.2; the surface energy is untested."}, "notes": ["The band edges given are the crystal's own.", "The surface stress is rough: in our test on one face of a metal, it went from 0.8 to 1.9 N/m with the mesh and the thickness.", "The cut breaks 5.6 Ba–O (2.51 Å) and 5.6 Pt–O (2.01 Å) bonds per nm², for the two new faces together.", "The slab is bare and stoichiometric. A learned potential (PET-OMat) chose its cut and starting positions, from which r²SCAN relaxed it, with its middle held. A reconstruction may have been missed.", "The values leave out spin–orbit coupling.", "The remaining notes are on the crystal's structure and ground state.", "In our tests on compounds of Rh, Ir, Pd, Pt or Au with oxygen or a halogen, the gap in r²SCAN was typically 30 to 50% narrower than HSE06's, which may itself be too wide."], "caution": "Some of these results are doubtful; see the notes after them.", "structure": {"cell": {"a": 12.284, "b": 6.353, "c": 5.442, "beta": 109.95}, "sites": [["Ba", "4i", 0.2812, 0, 0.8282], ["Pt", "2a", 0, 0, 0], ["Pt", "4h", 0, 0.2519, 0.5], ["O", "4i", 0.0845, 0, 0.3973], ["O", "4i", 0.4086, 0, 0.5499], ["O", "8j", 0.0927, 0.2213, 0.8863]], "relaxed_in": "r²SCAN", "starting_structure": "a calculated one from the Alexandria database", "slab": {"atoms": 39, "thickness_A": 16.7, "surface_cell": {"a": 5.44, "b": 6.91, "gamma": 107.6}}}, "values": {"surface_energy_J_per_m2": 0.91, "ionisation_energy_eV": 3.97, "electron_affinity_eV": 2.82, "ionisation_energy_hse06_eV": 4.22, "electron_affinity_hse06_eV": 1.74, "work_function_eV": 4.11, "gap_at_face_eV": 0.0, "tensile_surface_stress_averaged_over_directions_N_per_m": 1.5, "outer_atoms_move_out_from_slab_middle_A": {"O": -0.36}}, "ground_state": {"method": "r²SCAN", "program": "dft", "energy_above_hull_meV_per_atom": 36, "magnetic_order": "none"}, "notes_on_the_results": {"notes": ["The face has states of its own at the Fermi level. Moments or a larger reconstruction could open a gap and lower the energy.", "In the slab's middle the Fermi level lies 0.1 eV under the crystal's gap. In a thick crystal, charge would pass between the face and the inside and bend the bands, so the ionisation energy and the affinity may be too low by about as much.", "HSE06 was run on a mesh that is coarse for a slab with no gap, so its band edges are less sure.", "HSE06 changes the step in potential across the face by 0.6 eV, far more than usual, so its band edges are less sure.", "The surface stress isn't converged with thickness: a thinner slab gives 0.6 N/m.", "The remaining notes are on the crystal's structure and ground state.", "Learned potentials relaxed some other structures of this formula and put them higher, and DFT didn't calculate them, so one may still be lower."]}, "run_times": {"this_property": ["The learned potential PET-OMat, first guess at the structure, which DFT may not use (13 atoms): 11 s on 4 vCPUs (AMD EPYC).", "The learned potential PET-OMat, screening and relaxations of candidate slabs, 3 runs (at most 128 atoms): from 75 s (1 face) to 9.8 min (15 faces) on 16 vCPUs (AMD EPYC), summing to 13 min.", "r²SCAN relaxation in a fixed cell, 8 runs (cell with vacuum): from 12 s (39 atoms, 9 k-points, 4 steps) to 2.0 min (39 atoms, 30 k-points, 5 steps) on 16 vCPUs, summing to 7.0 min.", "r²SCAN single point, 4 runs: from 18 s (13 atoms, 80 k-points) to 43 s (26 atoms, 16 k-points, cell with vacuum) on 4 vCPUs (Intel Xeon), summing to 2.0 min.", "r²SCAN single point, 9 runs: from 8 s (26 atoms, 12 k-points, cell with vacuum) to 3.4 min (65 atoms, 56 k-points, cell with vacuum) on 16 vCPUs, summing to 9.0 min.", "r²SCAN single point with band energies, 3 runs (cell with vacuum): from 47 s (39 atoms, 16 k-points, bands at 22 k-points) to 4.5 min (65 atoms, 56 k-points, bands at 20 k-points) on 16 vCPUs, summing to 6.4 min.", "r²SCAN single point with band energies, 2 runs (13 atoms, bands at 1 k-point): 11 s (48 k-points) and 12 s (75 k-points) on 4 vCPUs (Intel Xeon).", "HSE06 single point with band energies (13 atoms, 75 k-points, bands at 3 k-points): 15 s on 16 vCPUs (AMD EPYC).", "HSE06 single point, 3 runs (cell with vacuum): from 17 s (26 atoms, 6 k-points) to 3.8 min (39 atoms, 9 k-points) on 16 vCPUs, summing to 4.9 min.", "Together these used 11 vCPU-hours.", "These runs were for 3 cuts of its faces together."]}}